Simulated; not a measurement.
{"material": "amorphous SiO₂/largely crystalline HfO₂ with an oxide layer of 75% Pm and 25% Eu", "family": "dipole layers between amorphous silica and largely crystalline hafnia", "design": {"dopant": "Eu", "codopant": "Pm", "share": 75}, "added_cations_1e14_per_cm2": {"Eu": 1.81, "Pm": 5.44}, "method": "Learned potentials made this structure. NEP89 quenched the two films, and PET-MAD relaxed them, and then, with every mass set to 25 u, melted the middle of the stack at 5000 K, held it at 3200 K for 4.5 ps, cooled it to 1400 K in 9 ps and then to 100 K, and relaxed it. r²SCAN in VASP at 420 eV (PAW, Γ point, dipole correction) then relaxed it for up to 12 steps, towards 0.12 eV/Å. Atoms tagged 0 stayed where the potentials put them, and those tagged 2 moved as one body. A threshold shift is the vacuum step of a blank, which is the same stack with a layer of HfO₂, less this stack's. The learned potential is poor for open 4f shells, so it melted Y in place of Eu, and only the DFT relaxation tells the two apart. There Eu is trivalent, with its 4f electrons held in the core, so their levels are left out of the gap. The learned potential is poor for open 4f shells, so it melted La in place of Pm, and only the DFT relaxation tells the two apart. There Pm is trivalent, with its 4f electrons held in the core, so their levels are left out of the gap. Our DFT code has no PAW file of Eu, Gd or Yb with 4f in the core, so VASP calculated these cells. The undoped ones are our DFT code's.", "check_against_measurements": "This method missed its check: for six elements, differences between mean shifts were 0.32 V off, where 0.25 was allowed and predicting no change gives 0.44. That supports a large change's direction, and not its size. The other quantities are unchecked. No measured shift was compared for Eu. No measured shift was compared for Pm.", "limits": "There is no silicon channel, gate metal or fixed charge, and the layer was put at the interface by hand. The potentials have no explicit long-range electrostatics. PET-MAD's energies favour large dipoles more than r²SCAN's do, so it probably exaggerates differences between layers. The slab's free faces can set its gap. The melt's height is fixed by an assumed volume for each oxide, which the added thickness mostly repeats.", "note": "This is one small glass. Its step scatters from glass to glass by 0.6 to 1.2 V, depending on the layer, so only the mean of many is a prediction. A state's shares are of its weight inside VASP's PAW spheres, and another division would give other shares.", "caution": "Some of these results are doubtful; see the notes after them.", "zero_of_the_shifts": "The blank only adds HfO₂ to HfO₂, which should shift nothing, yet its vacuum step lies 0.26 ± 0.05 V from that of the stack with no layer, for an unknown cause. So the zero of these shifts is unsure by about that much, and those from the blank were mostly more negative than the measured ones.", "threshold_shift_of_all_cells_V": {"mean": -0.5, "standard_error": 0.063, "cells": 128, "mean_from_the_stack_with_no_layer": -0.236}, "r2SCAN": {"vacuum_step_hafnia_less_silica_eV": -0.966, "slab_gap_eV": 4.498, "highest_filled_state_shares": {"O": 0.91, "Si": 0.0, "Hf": 0.07, "Eu": 0.0, "Pm": 0.02}, "lowest_empty_state_shares": {"O": 0.19, "Si": 0.0, "Hf": 0.68, "Eu": 0.08, "Pm": 0.05}, "threshold_shift_V": -0.961, "largest_force_left_eV_per_angstrom": 0.095, "dopants": {"Eu": {"effective_coordination_number": 5.4, "oxygen_bond_angstrom": 2.328, "share_of_its_oxygens_on_Si": 0.27, "share_of_its_oxygens_on_Hf": 0.64}, "Pm": {"effective_coordination_number": 5.25, "oxygen_bond_angstrom": 2.369, "share_of_its_oxygens_on_Si": 0.58, "share_of_its_oxygens_on_Hf": 0.42}}, "Si_O_Si_bridges": 42, "oxygens_on_one_Si": 12, "O_O_bonds": 0}, "structure_from_the_learned_potentials": {"cell_angstrom": [10.5, 10.5, 29.0], "elements": "O O O O Si O O Si Si Si O O Si O O O O Si Si O O O O O Si Si O Si O O O O O Si Si Si O Si Si Si Si O O O O O O Si O O O O O O O O O O Si Si Si O O Si O O Si O O O Si O O O O O Hf O O Hf O O O O Hf O O O O O O O Hf O Hf O Hf O O Hf O O Hf Hf Hf Hf O Hf Hf O O Hf O O Hf O O O O O O Hf Hf O Hf O O O O O Hf Hf Hf O O Hf O Hf O O Hf O O O Eu Pm Eu O Pm Pm O O O O Pm O O O O Pm O O O Pm", "tags": "10110100000110001001000101100101011111111000110110010101111011101001000121111222212212211111221112221112111221121212212121112112121222221221122211111111111111111111", "positions_angstrom": [[1.2, 5.733, 10.612], [8.428, 9.501, 7.231], [1.315, 2.579, 9.333], [10.2, 6.097, 13.028], [6.46, 1.243, 5.755], [7.448, 5.579, 13.516], [7.334, 5.438, 5.472], [0.918, 10.482, 6.269], [5.293, 10.36, 8.0], [8.407, 6.592, 5.93], [3.147, 2.494, 5.838], [8.672, 7.573, 14.541], [8.053, 6.97, 10.387], [2.041, 4.934, 5.808], [6.105, 4.55, 7.722], [6.341, 0.931, 7.347], [5.16, 0.117, 9.594], [0.314, 2.493, 8.082], [7.405, 8.448, 7.927], [1.823, 10.184, 10.172], [0.814, 1.424, 6.992], [8.409, 8.034, 5.1], [5.873, 8.886, 7.538], [4.488, 5.233, 9.855], [0.693, 5.272, 6.676], [5.931, 1.366, 10.362], [5.992, 1.402, 11.95], [3.574, 0.929, 5.883], [9.287, 2.164, 8.475], [5.183, 2.748, 9.636], [3.861, 0.274, 7.359], [3.498, 9.255, 12.066], [2.281, 0.068, 5.371], [0.742, 9.553, 9.125], [0.574, 0.597, 14.103], [0.648, 5.21, 12.08], [5.068, 4.422, 12.188], [0.444, 6.506, 9.376], [9.019, 1.14, 9.71], [8.649, 6.615, 13.26], [2.395, 10.381, 11.707], [7.872, 6.982, 7.422], [10.147, 10.115, 5.32], [5.003, 0.852, 5.085], [5.705, 8.651, 13.481], [0.65, 8.051, 9.663], [0.218, 3.897, 7.341], [4.326, 8.099, 12.825], [0.302, 2.062, 13.443], [9.927, 5.966, 5.905], [1.153, 6.205, 7.904], [6.871, 5.879, 10.594], [7.592, 0.254, 5.094], [1.31, 10.182, 12.953], [3.555, 4.084, 7.849], [7.433, 1.087, 9.808], [1.956, 4.853, 12.931], [8.224, 10.05, 18.013], [9.702, 2.587, 12.368], [6.264, 4.364, 6.09], [5.366, 5.642, 11.203], [9.817, 10.275, 9.372], [9.346, 6.238, 9.678], [4.898, 4.13, 8.762], [9.551, 1.459, 11.215], [6.743, 2.852, 5.64], [3.355, 4.049, 6.223], [10.404, 3.848, 11.625], [0.94, 9.397, 7.473], [4.732, 4.597, 5.534], [8.635, 9.6, 5.622], [7.565, 8.279, 9.539], [4.548, 9.554, 22.1], [8.478, 0.819, 20.271], [9.783, 10.327, 14.655], [5.969, 0.812, 20.004], [4.62, 4.396, 17.538], [7.317, 0.807, 23.859], [2.019, 9.552, 21.894], [0.777, 2.554, 23.482], [7.316, 7.81, 23.871], [5.572, 2.84, 18.529], [7.316, 4.303, 23.866], [4.873, 4.308, 23.908], [1.781, 2.755, 16.406], [4.873, 7.802, 23.911], [4.552, 2.556, 22.095], [0.44, 9.814, 17.941], [3.227, 7.767, 20.244], [6.041, 7.805, 20.008], [3.131, 4.199, 20.297], [4.518, 7.767, 16.613], [6.022, 2.555, 23.488], [9.795, 9.553, 22.102], [6.672, 0.158, 16.643], [5.707, 9.565, 18.311], [7.157, 2.482, 19.764], [4.875, 0.806, 23.911], [7.268, 6.063, 21.91], [6.02, 9.554, 23.492], [8.609, 6.233, 17.96], [8.503, 7.948, 20.236], [9.781, 0.813, 18.63], [0.771, 6.055, 23.484], [1.848, 2.607, 19.789], [4.429, 0.835, 18.644], [0.534, 4.307, 16.16], [3.434, 7.804, 22.379], [6.016, 6.055, 23.492], [0.676, 4.417, 19.494], [3.152, 9.535, 18.329], [8.681, 7.806, 22.393], [5.778, 4.649, 15.962], [7.266, 9.556, 21.906], [4.553, 7.681, 18.627], [4.551, 6.056, 22.092], [10.129, 4.308, 23.913], [3.236, 5.952, 18.202], [2.07, 7.808, 23.858], [6.98, 1.185, 14.985], [9.797, 6.058, 22.098], [7.446, 6.284, 19.658], [7.141, 9.542, 19.81], [3.187, 0.954, 20.23], [3.437, 4.306, 22.376], [7.119, 9.07, 15.736], [8.376, 2.365, 18.146], [2.023, 2.557, 21.894], [0.814, 7.582, 19.406], [2.07, 4.301, 23.851], [1.974, 5.977, 19.778], [3.438, 0.805, 22.377], [8.684, 4.306, 22.391], [10.13, 0.806, 23.911], [9.799, 2.558, 22.099], [0.775, 9.552, 23.483], [1.246, 7.618, 15.921], [8.687, 0.806, 22.388], [2.07, 0.802, 23.847], [5.78, 5.858, 18.489], [1.651, 9.371, 19.677], [2.021, 6.061, 21.898], [10.128, 7.803, 23.915], [7.272, 2.56, 21.904], [2.023, 5.806, 14.989], [2.922, 9.24, 15.892], [9.629, 4.258, 17.964], [3.043, 2.508, 18.052], [2.732, 3.315, 10.922], [6.301, 3.278, 13.804], [8.398, 7.534, 11.889], [4.727, 7.021, 11.691], [0.515, 2.316, 17.972], [1.639, 0.998, 15.325], [6.199, 6.916, 15.248], [4.696, 0.649, 16.614], [8.337, 2.872, 13.081], [8.121, 4.337, 20.088], [3.506, 7.404, 14.066], [7.61, 10.1, 13.491], [0.678, 0.77, 20.068], [2.977, 1.366, 11.809], [3.185, 4.125, 15.95], [9.645, 8.221, 16.713]]}, "structure_after_r2SCAN": {"cell_angstrom": [10.5, 10.5, 29.0], "elements": "O O O O Si O O Si Si Si O O Si O O O O Si Si O O O O O Si Si O Si O O O O O Si Si Si O Si Si Si Si O O O O O O Si O O O O O O O O O O Si Si Si O O Si O O Si O O O Si O O O O O Hf O O Hf O O O O Hf O O O O O O O Hf O Hf O Hf O O Hf O O Hf Hf Hf Hf O Hf Hf O O Hf O O Hf O O O O O O Hf Hf O Hf O O O O O Hf Hf Hf O O Hf O Hf O O Hf O O O Eu Pm Eu O Pm Pm O O O O Pm O O O O Pm O O O Pm", "tags": "10110100000110001001000101100101011111111000110110010101111011101001000121111222212212211111221112221112111221121212212121112112121222221221122211111111111111111111", "positions_angstrom": [[1.229, 5.785, 10.536], [8.428, 9.501, 7.231], [1.312, 2.62, 9.323], [10.259, 6.174, 12.961], [6.46, 1.243, 5.755], [7.491, 5.74, 13.576], [7.334, 5.438, 5.472], [0.918, 10.482, 6.269], [5.293, 10.36, 8.0], [8.407, 6.592, 5.93], [3.147, 2.494, 5.838], [8.75, 7.744, 14.431], [8.055, 6.971, 10.332], [2.041, 4.934, 5.808], [6.105, 4.55, 7.722], [6.341, 0.931, 7.347], [5.141, 0.12, 9.585], [0.314, 2.493, 8.082], [7.405, 8.448, 7.927], [1.811, 10.283, 10.073], [0.814, 1.424, 6.992], [8.409, 8.034, 5.1], [5.873, 8.886, 7.538], [4.444, 5.262, 9.799], [0.693, 5.272, 6.676], [5.889, 1.375, 10.348], [5.973, 1.341, 11.932], [3.574, 0.929, 5.883], [9.287, 2.164, 8.475], [5.163, 2.771, 9.659], [3.861, 0.274, 7.359], [3.626, 9.558, 11.857], [2.281, 0.068, 5.371], [0.713, 9.585, 9.11], [0.485, 0.783, 13.896], [0.628, 5.235, 11.968], [5.026, 4.586, 12.149], [0.433, 6.553, 9.337], [8.979, 1.147, 9.693], [8.706, 6.734, 13.208], [2.428, 10.595, 11.557], [7.872, 6.982, 7.422], [10.147, 10.115, 5.32], [5.003, 0.852, 5.085], [5.77, 8.713, 13.235], [0.619, 8.092, 9.665], [0.218, 3.897, 7.341], [4.358, 8.299, 12.563], [0.142, 2.292, 13.361], [9.927, 5.966, 5.905], [1.153, 6.205, 7.904], [6.849, 5.904, 10.532], [7.592, 0.254, 5.094], [1.354, 10.381, 12.822], [3.555, 4.084, 7.849], [7.394, 1.108, 9.786], [1.945, 4.81, 12.759], [8.049, 10.519, 17.542], [9.57, 2.756, 12.216], [6.264, 4.364, 6.09], [5.323, 5.758, 11.112], [9.777, 10.28, 9.38], [9.34, 6.246, 9.61], [4.898, 4.13, 8.762], [9.473, 1.479, 11.213], [6.743, 2.852, 5.64], [3.355, 4.049, 6.223], [10.315, 3.958, 11.425], [0.94, 9.397, 7.473], [4.732, 4.597, 5.534], [8.635, 9.6, 5.622], [7.564, 8.304, 9.529], [4.276, 10.101, 21.479], [8.206, 1.375, 19.702], [9.665, 10.506, 14.367], [5.732, 1.312, 19.377], [4.309, 4.857, 17.084], [7.045, 1.354, 23.239], [1.747, 10.099, 21.273], [0.505, 3.101, 22.861], [7.044, 8.357, 23.25], [5.258, 3.343, 18.048], [7.044, 4.85, 23.245], [4.601, 4.855, 23.287], [1.546, 3.172, 15.834], [4.601, 8.349, 23.29], [4.28, 3.103, 21.474], [0.225, 10.422, 17.479], [2.94, 8.295, 19.645], [5.774, 8.316, 19.451], [2.878, 4.752, 19.66], [4.515, 8.21, 16.085], [5.75, 3.102, 22.868], [9.523, 10.1, 21.482], [6.527, 0.535, 16.199], [5.47, 10.036, 17.781], [6.88, 3.001, 19.176], [4.603, 1.354, 23.29], [6.996, 6.61, 21.29], [5.748, 10.101, 22.871], [8.16, 6.831, 17.261], [8.239, 8.446, 19.641], [9.541, 1.374, 18.118], [0.499, 6.602, 22.864], [1.581, 3.145, 19.187], [4.178, 1.325, 18.046], [0.331, 4.75, 15.606], [3.162, 8.351, 21.759], [5.744, 6.602, 22.871], [0.417, 4.965, 18.878], [2.936, 10.015, 17.696], [8.409, 8.353, 21.772], [5.628, 4.993, 15.627], [6.994, 10.103, 21.286], [4.306, 8.191, 18.058], [4.279, 6.603, 21.471], [9.857, 4.855, 23.292], [2.922, 6.49, 17.56], [1.798, 8.355, 23.237], [6.946, 1.558, 14.607], [9.525, 6.605, 21.478], [7.146, 6.808, 19.078], [6.899, 10.039, 19.246], [2.916, 1.422, 19.621], [3.165, 4.853, 21.756], [7.095, 9.467, 15.317], [8.082, 2.856, 17.558], [1.751, 3.104, 21.273], [0.556, 8.134, 18.73], [1.798, 4.848, 23.23], [1.688, 6.534, 19.158], [3.166, 1.352, 21.756], [8.412, 4.854, 21.771], [9.858, 1.353, 23.29], [9.527, 3.105, 21.478], [0.503, 10.099, 22.863], [1.18, 8.251, 15.546], [8.415, 1.353, 21.768], [1.798, 1.349, 23.227], [5.469, 6.355, 17.979], [1.438, 9.938, 19.061], [1.748, 6.608, 21.277], [9.856, 8.35, 23.294], [7.0, 3.107, 21.284], [1.868, 6.307, 14.677], [2.936, 9.639, 15.277], [9.331, 4.786, 17.307], [2.775, 2.951, 17.496], [2.698, 3.513, 10.804], [6.296, 3.64, 13.748], [8.442, 7.55, 11.802], [4.678, 7.182, 11.434], [0.256, 2.841, 17.395], [1.55, 1.222, 15.088], [6.43, 7.197, 15.245], [4.554, 1.108, 16.044], [8.184, 3.184, 12.768], [7.845, 4.875, 19.469], [3.32, 7.754, 13.682], [7.437, 10.379, 13.19], [0.415, 1.382, 19.55], [2.946, 1.596, 11.672], [2.996, 4.505, 15.507], [9.609, 8.793, 16.298]]}, "notes_on_the_results": {"known_limit": "Where our DFT code holds a lanthanide's 4f shell in the core, it uses pslibrary's PAW files with an added f projector. That projector was set by agreement with VASP, so a repeat in VASP isn't wholly independent. "}, "run_times": ["melt and quench of 2 cells with the learned potential PET-MAD, 64 runs (164 atoms): 1,916 to 7,999 s each on 4 vCPUs (AMD EPYC, Intel Xeon).", "r²SCAN relaxation in VASP, 128 runs (164 atoms): 861 to 7,116 s each on 16 vCPUs (AMD EPYC, Intel Xeon).", "HSE06 single point in VASP, 4 runs (164 atoms): 1,146 to 2,007 s each on 16 vCPUs (AMD EPYC)."]}